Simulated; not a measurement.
{"formula": "Ca2GaSi3", "space_group": "Fmmm", "property": "plasma frequency and Fermi velocity", "method": {"name": "r²SCAN", "program": "The DFT code and BoltzTraP2 26.3.1", "known_error": "In our tests on 28 metals, its plasma frequencies missed the measured ones by 13% in the median and were mostly too high, most of all in the magnets Fe and FeSn, at 1.7 and 2.6 times the measured."}, "notes": ["BoltzTraP2 interpolated the bands from 1024 irreducible k-points. The sums over the Fermi surface are at 300 K, without spin–orbit coupling. The plasma frequency is Drude's, unscreened. All electrons are taken to have one mean free path λ, which isn't calculated. Correlations that make electrons heavier are left out."], "caution": "The crystal's structure or ground state is in some doubt; see the notes after the results.", "values": {"plasma_frequency_eV": 4.62, "rms_fermi_velocity_1e5_m_per_s": 6.38, "resistivity_times_mean_free_path_1e-16_ohm_m2": 15.6, "lowest_plasma_frequency_eV": 3.11, "highest_plasma_frequency_eV": 5.23, "resistivity_times_mean_free_path_along_best_axis_1e-16_ohm_m2": 12.6, "resistivity_times_mean_free_path_along_worst_axis_1e-16_ohm_m2": 29.3}, "structure": {"cell": {"a": 8.125, "b": 8.709, "c": 14.075}, "sites": [["Ca", "8f", 0.25, 0.25, 0.25], ["Ca", "8h", 0, 0.2475, 0], ["Ga", "8i", 0, 0, 0.3335], ["Si", "8i", 0, 0, 0.165], ["Si", "16n", 0.2478, 0, 0.0824]], "relaxed_in": "r²SCAN", "starting_structure": "a guess, made by putting other elements into a known structure and scaling its cell"}, "ground_state": {"method": "r²SCAN", "program": "dft", "energy_above_hull_meV_per_atom": 48, "magnetic_order": "none"}, "notes_on_the_results": {"notes": ["The plasma frequency is 5.23 eV along a, 5.19 along c and 3.11 along b, with a root mean square of 4.62. On their own k-mesh, these sums have 0.42 states per eV and atom at the Fermi level.", "The resistivity times λ is 12.6 × 10⁻¹⁶ Ω m² along a, 12.7 along c and 29.3 along b, with a harmonic mean of 15.6.", "The remaining notes are on the crystal's structure and ground state.", "Another structure of this formula, one from Alexandria in space group Imm2, lies 30 meV per atom below the crystal."]}, "run_times": {"this_property": ["r²SCAN single point with band energies, 7 runs (12 atoms, 192 k-points): from 8 s (bands at 62 k-points) to 46 s (bands at 1,024 k-points) on 16 vCPUs, summing to 3.0 min.", "BoltzTraP2, band interpolation and Boltzmann transport, 4 runs (12 atoms, 7 bands): from 7 s (62 irreducible k-points) to 13 s (1,024 irreducible k-points) on 4 vCPUs (AMD EPYC), summing to 38 s.", "Together these used 50 vCPU-minutes."]}}